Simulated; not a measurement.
{"material": "amorphous SiO₂/largely crystalline HfO₂ with an oxide layer of Pm, at 3.6×10¹⁴ cations/cm²", "family": "thinner and thicker dipole layers between amorphous silica and largely crystalline hafnia", "design": {"dopant": "Pm", "codopant": null, "share": 50, "cations": 4}, "added_cations_1e14_per_cm2": {"Pm": 3.63}, "method": "Learned potentials made this structure. NEP89 quenched the two films, and PET-MAD relaxed them, and then, with every mass set to 25 u, melted the middle of the stack at 5000 K, held it at 3200 K for 4.5 ps, cooled it to 1400 K in 9 ps and then to 100 K, and relaxed it. r²SCAN in our DFT code at 500 eV (PAW, Γ point, dipole correction) then relaxed it for up to 12 steps, towards 0.12 eV/Å. Atoms tagged 0 stayed where the potentials put them, and those tagged 2 moved as one body. The undoped stacks' and crystalline oxides' values were calculated beforehand in our DFT code, with the same PAW files. A threshold shift is the vacuum step of a blank, which is the same stack with a layer of HfO₂, less this stack's. The learned potential is poor for open 4f shells, so it melted La in place of Pm, and only the DFT relaxation tells the two apart. There Pm is trivalent, with its 4f electrons held in the core, so their levels are left out of the gap. The blank's layer has as many cations as this one. What HSE06 adds to the blank is taken from a blank with eight. No cell was tested for whether bonds still join the silica to the hafnia.", "check_against_measurements": "At this dose the method failed its check. With La, Al and Y, mean shifts from the blank were 0.165 V off, where predicting no shift gives 0.166, though the three came out in the measured order. From the stack with no layer, which wasn't the check's zero, they were 0.05 V off. The measured values were interpolated or scaled from other doses, and the other elements and quantities are unchecked at this one. No measured shift was compared for Pm.", "limits": "There is no silicon channel, gate metal or fixed charge, and the layer was put at the interface by hand. The potentials have no explicit long-range electrostatics. PET-MAD's energies favour large dipoles more than r²SCAN's do, so it probably exaggerates differences between layers. The slab's free faces can set its gap. The melt's height is fixed by an assumed volume for each oxide, which the added thickness mostly repeats.", "note": "This is one small glass. Its step scatters from glass to glass by 0.6 to 1.2 V, depending on the layer, so only the mean of many is a prediction. A state's shares are as our DFT code divides it among the atoms, and another division would give other shares.", "caution": "Some of these results are doubtful; see the notes after them.", "zero_of_the_shifts": "The blank only adds HfO₂ to HfO₂, which should shift nothing, yet its vacuum step lies 0.21 ± 0.05 V from that of the stack with no layer, for an unknown cause. So the zero of these shifts is unsure by about that much, and those from the blank were mostly more negative than the measured ones.", "threshold_shift_of_all_cells_V": {"mean": -0.421, "standard_error": 0.082, "cells": 128, "mean_from_the_stack_with_no_layer": -0.207}, "r2SCAN": {"vacuum_step_hafnia_less_silica_eV": -1.463, "slab_gap_eV": 4.039, "highest_filled_state_shares": {"O": 0.95, "Si": 0.04, "Hf": 0.0, "Pm": 0.01}, "lowest_empty_state_shares": {"O": 0.49, "Si": 0.0, "Hf": 0.51, "Pm": 0.01}, "threshold_shift_V": 0.108, "largest_force_left_eV_per_angstrom": 0.09, "dopants": {"Pm": {"effective_coordination_number": 5.02, "oxygen_bond_angstrom": 2.386, "share_of_its_oxygens_on_Si": 0.56, "share_of_its_oxygens_on_Hf": 0.67}}, "Si_O_Si_bridges": 42, "oxygens_on_one_Si": 12, "O_O_bonds": 0}, "structure_from_the_learned_potentials": {"cell_angstrom": [10.5, 10.5, 28.0], "elements": "O O O O O O Si Si O Si Si O Si Si O O O Si O O O O O Si O Si O O O O O O Si O O Si Si Si O Si O O O O Si O O O Si O O Si Si Si O Si O O O Si O Si O O O Si O O O Si O O O Hf O Hf O O Hf O O O O O Hf Hf O O O O O O Hf O Hf O O O O Hf O O O O O O Hf Hf Hf Hf O O Hf O O O Hf Hf O O O Hf O O O Hf Hf Hf O Hf O O O Hf Hf O O Hf O O O O O Hf Pm Pm O Pm Pm O O O O O", "tags": "0100101101011100000011111000011001011101100101010000111000100011111111112112211222121222121121121111222111121211222221222121222221211211121121111111111111", "positions_angstrom": [[6.141, 8.973, 7.402], [1.637, 6.659, 12.232], [9.391, 1.949, 9.162], [10.166, 5.298, 6.356], [1.193, 7.691, 9.856], [6.963, 2.756, 8.514], [8.329, 3.216, 9.328], [3.18, 9.885, 12.511], [1.742, 6.793, 5.584], [5.002, 9.077, 10.44], [8.683, 5.002, 6.962], [8.674, 0.123, 11.17], [6.584, 5.47, 12.527], [8.733, 9.307, 12.134], [5.403, 3.307, 6.556], [3.148, 7.397, 7.76], [1.824, 9.548, 8.085], [3.17, 6.574, 6.356], [3.683, 3.306, 8.534], [4.172, 9.455, 9.151], [7.743, 6.4, 9.773], [10.4, 1.817, 12.244], [9.263, 8.006, 11.353], [3.065, 3.622, 10.12], [5.609, 7.648, 9.996], [0.199, 6.823, 6.106], [8.494, 9.266, 6.678], [4.538, 7.1, 5.627], [6.724, 8.22, 5.106], [2.061, 2.524, 13.468], [3.311, 6.382, 14.268], [7.877, 6.436, 6.74], [0.592, 8.653, 8.672], [2.375, 5.167, 10.152], [10.077, 9.801, 9.155], [9.032, 0.417, 9.595], [2.102, 7.292, 13.628], [6.697, 8.032, 14.023], [7.638, 0.006, 8.916], [8.843, 6.445, 10.976], [7.356, 8.899, 12.835], [3.407, 5.007, 6.607], [8.854, 4.558, 8.535], [10.256, 5.71, 10.67], [5.357, 8.448, 6.045], [5.978, 6.745, 13.362], [4.016, 9.436, 6.387], [7.85, 1.571, 13.44], [8.147, 7.855, 5.896], [7.968, 3.675, 6.276], [6.979, 1.038, 6.569], [7.304, 10.127, 7.389], [1.516, 1.897, 12.021], [6.099, 6.155, 9.719], [5.64, 8.998, 14.81], [4.506, 4.257, 7.523], [0.11, 7.644, 7.508], [5.345, 5.358, 8.436], [8.158, 5.819, 12.308], [3.329, 9.028, 7.835], [9.567, 7.525, 5.128], [6.842, 2.643, 6.904], [7.865, 3.304, 10.836], [2.411, 8.907, 13.591], [5.87, 10.319, 10.899], [9.402, 1.173, 13.346], [4.16, 3.285, 11.263], [3.863, 8.769, 11.579], [5.809, 5.351, 11.1], [1.29, 6.284, 10.672], [1.74, 5.809, 17.639], [1.79, 2.688, 10.626], [10.318, 3.55, 22.892], [1.827, 3.853, 18.291], [7.08, 4.724, 19.314], [10.316, 10.241, 21.366], [5.066, 9.122, 21.079], [9.64, 9.978, 13.362], [8.16, 6.348, 18.525], [5.066, 6.4, 20.88], [5.067, 3.871, 21.07], [6.814, 3.551, 22.889], [2.96, 2.18, 18.368], [8.566, 9.126, 21.074], [4.901, 1.072, 18.655], [6.816, 4.989, 21.36], [10.319, 6.357, 22.832], [10.314, 1.107, 22.843], [8.594, 4.336, 17.246], [1.565, 9.121, 21.075], [0.746, 0.491, 16.842], [7.448, 8.265, 18.596], [1.565, 7.648, 22.463], [3.288, 10.348, 19.23], [4.775, 0.372, 15.122], [8.567, 3.876, 21.077], [6.63, 0.157, 19.335], [1.144, 7.236, 14.957], [10.232, 5.122, 19.259], [6.355, 8.357, 16.821], [5.074, 1.15, 20.882], [8.566, 6.403, 20.877], [3.313, 8.797, 22.894], [8.346, 1.705, 17.889], [3.474, 4.774, 19.215], [4.294, 0.365, 13.151], [5.212, 4.758, 18.151], [1.566, 2.402, 22.468], [8.386, 10.244, 18.534], [5.066, 7.65, 22.466], [1.662, 3.508, 16.32], [6.5, 6.269, 17.395], [10.318, 4.987, 21.36], [3.317, 6.354, 22.835], [1.571, 6.398, 20.877], [10.314, 8.798, 22.89], [3.316, 10.235, 21.365], [2.941, 6.812, 16.314], [6.815, 6.357, 22.834], [6.816, 8.799, 22.892], [8.567, 1.155, 20.882], [1.517, 0.709, 18.685], [1.568, 3.869, 21.073], [4.437, 7.823, 16.934], [3.317, 3.548, 22.89], [3.317, 4.987, 21.36], [8.565, 7.653, 22.462], [5.068, 2.403, 22.464], [3.319, 1.106, 22.835], [8.924, 3.317, 18.861], [1.562, 1.148, 20.885], [7.644, 7.645, 15.281], [5.426, 10.44, 17.056], [6.816, 10.241, 21.367], [1.371, 1.848, 15.408], [1.749, 8.306, 17.484], [5.477, 2.2, 15.033], [8.567, 2.403, 22.469], [0.343, 2.547, 18.817], [10.32, 10.098, 19.247], [6.821, 1.108, 22.842], [8.212, 9.82, 16.644], [9.926, 1.671, 14.818], [0.935, 7.138, 18.8], [4.05, 4.029, 14.18], [6.157, 1.933, 11.634], [5.62, 2.848, 17.917], [10.28, 8.916, 15.912], [7.655, 2.56, 15.756], [2.055, 0.36, 11.858], [4.119, 5.041, 16.462], [9.766, 7.391, 17.815], [6.234, 4.159, 13.392], [2.977, 0.759, 15.595]]}, "structure_after_r2SCAN": {"cell_angstrom": [10.5, 10.5, 28.0], "elements": "O O O O O O Si Si O Si Si O Si Si O O O Si O O O O O Si O Si O O O O O O Si O O Si Si Si O Si O O O O Si O O O Si O O Si Si Si O Si O O O Si O Si O O O Si O O O Si O O O Hf O Hf O O Hf O O O O O Hf Hf O O O O O O Hf O Hf O O O O Hf O O O O O O Hf Hf Hf Hf O O Hf O O O Hf Hf O O O Hf O O O Hf Hf Hf O Hf O O O Hf Hf O O Hf O O O O O Hf Pm Pm O Pm Pm O O O O O", "tags": "0100101101011100000011111000011001011101100101010000111000100011111111112112211222121222121121121111222111121211222221222121222221211211121121111111111111", "positions_angstrom": [[6.141, 8.973, 7.402], [1.551, 6.663, 12.145], [9.391, 1.949, 9.162], [10.166, 5.298, 6.356], [1.171, 7.663, 9.824], [6.963, 2.756, 8.514], [8.328, 3.211, 9.329], [3.1, 9.872, 12.482], [1.742, 6.793, 5.584], [4.992, 9.084, 10.449], [8.683, 5.002, 6.962], [8.655, 0.078, 11.16], [6.496, 5.468, 12.476], [8.685, 9.279, 12.148], [5.403, 3.307, 6.556], [3.148, 7.397, 7.76], [1.824, 9.548, 8.085], [3.17, 6.574, 6.356], [3.683, 3.306, 8.534], [4.172, 9.455, 9.151], [7.725, 6.414, 9.773], [10.326, 1.801, 12.11], [9.247, 7.972, 11.401], [3.043, 3.603, 10.102], [5.589, 7.638, 10.032], [0.199, 6.823, 6.106], [8.494, 9.266, 6.678], [4.538, 7.1, 5.627], [6.724, 8.22, 5.106], [1.961, 2.548, 13.378], [3.103, 6.221, 14.175], [7.877, 6.436, 6.74], [0.592, 8.653, 8.672], [2.334, 5.134, 10.118], [10.077, 9.801, 9.155], [9.031, 0.414, 9.595], [2.001, 7.261, 13.543], [6.486, 7.998, 13.932], [7.638, 0.006, 8.916], [8.806, 6.428, 10.99], [7.317, 8.875, 12.864], [3.407, 5.007, 6.607], [8.854, 4.558, 8.535], [10.2, 5.679, 10.642], [5.357, 8.448, 6.045], [5.79, 6.781, 13.13], [4.016, 9.436, 6.387], [7.714, 1.571, 13.215], [8.147, 7.855, 5.896], [7.968, 3.675, 6.276], [6.979, 1.038, 6.569], [7.304, 10.127, 7.389], [1.447, 1.875, 11.944], [6.086, 6.156, 9.708], [5.399, 8.97, 14.663], [4.506, 4.257, 7.523], [0.11, 7.644, 7.508], [5.345, 5.358, 8.436], [8.089, 5.795, 12.313], [3.329, 9.028, 7.835], [9.567, 7.525, 5.128], [6.842, 2.643, 6.904], [7.833, 3.27, 10.827], [2.366, 8.866, 13.559], [5.856, 10.334, 10.902], [9.28, 1.19, 13.189], [4.115, 3.267, 11.279], [3.831, 8.786, 11.558], [5.799, 5.26, 11.028], [1.236, 6.247, 10.613], [1.314, 5.67, 17.562], [1.775, 2.64, 10.551], [9.839, 3.33, 22.689], [1.231, 3.706, 18.27], [6.632, 4.538, 19.106], [9.837, 10.021, 21.163], [4.588, 8.903, 20.876], [9.565, 10.011, 13.368], [7.684, 6.209, 18.286], [4.587, 6.181, 20.677], [4.588, 3.651, 20.867], [6.336, 3.332, 22.686], [2.384, 2.037, 18.305], [8.087, 8.906, 20.87], [4.42, 0.864, 18.505], [6.337, 4.77, 21.157], [9.84, 6.137, 22.628], [9.835, 0.888, 22.64], [8.175, 4.356, 17.045], [1.086, 8.901, 20.872], [0.542, 0.3, 16.511], [7.04, 8.168, 18.324], [1.087, 7.429, 22.26], [2.803, 10.146, 19.043], [4.691, 0.443, 15.056], [8.088, 3.656, 20.874], [6.186, 0.016, 19.147], [0.937, 7.209, 14.792], [9.823, 4.874, 19.074], [5.852, 8.178, 16.657], [4.595, 0.93, 20.679], [8.087, 6.183, 20.674], [2.834, 8.577, 22.691], [7.819, 1.682, 17.496], [2.972, 4.595, 19.065], [4.164, 0.416, 13.113], [4.711, 4.558, 18.042], [1.087, 2.182, 22.265], [7.92, 10.225, 18.226], [4.587, 7.43, 22.263], [1.04, 3.43, 16.302], [5.969, 6.119, 17.279], [9.84, 4.768, 21.157], [2.838, 6.134, 22.632], [1.092, 6.178, 20.674], [9.836, 8.578, 22.687], [2.837, 10.015, 21.162], [2.51, 6.579, 16.187], [6.337, 6.138, 22.631], [6.338, 8.579, 22.689], [8.088, 0.936, 20.679], [1.048, 0.526, 18.471], [1.089, 3.649, 20.87], [3.943, 7.666, 16.766], [2.839, 3.328, 22.688], [2.838, 4.767, 21.158], [8.087, 7.433, 22.259], [4.589, 2.184, 22.261], [2.84, 0.886, 22.632], [8.385, 3.185, 18.611], [1.084, 0.929, 20.682], [7.262, 7.432, 15.23], [5.053, 10.212, 16.938], [6.338, 10.021, 21.164], [1.164, 1.836, 15.298], [1.292, 8.183, 17.373], [5.487, 2.223, 14.943], [8.088, 2.183, 22.266], [-0.246, 2.298, 18.648], [9.819, 9.926, 18.995], [6.342, 0.888, 22.64], [7.985, 9.708, 16.39], [9.717, 1.852, 14.625], [0.478, 7.016, 18.662], [3.945, 3.901, 14.115], [6.1, 1.96, 11.533], [5.044, 2.656, 17.898], [9.987, 8.753, 15.875], [7.606, 2.835, 15.301], [1.95, 0.319, 11.824], [3.695, 4.79, 16.304], [9.345, 7.191, 17.616], [6.179, 4.195, 13.42], [2.997, 1.168, 15.592]]}, "notes_on_the_results": {"known_limit": "Where our DFT code holds a lanthanide's 4f shell in the core, it uses pslibrary's PAW files with an added f projector. That projector was set by agreement with VASP, so a repeat in VASP isn't wholly independent. "}, "run_times": ["melt and quench of 2 cells with the learned potential PET-MAD, 64 runs (154 atoms): 2,827 to 5,290 s each on 4 vCPUs (AMD EPYC).", "r²SCAN relaxation in our DFT code, 128 runs (154 atoms): 116 to 854 s each on 16 vCPUs (AMD EPYC, Intel Xeon).", "HSE06 single point in our DFT code, 4 runs (154 atoms): 492 to 603 s each on 16 vCPUs (AMD EPYC)."]}